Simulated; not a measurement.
{"formula": "Cd2SbAt", "space_group": "I-42d", "property": "electric field gradients and quadrupole couplings", "method": {"name": "r²SCAN+rVV10", "program": "dft", "known_error": "In our tests on 74 crystals, 83 quadrupole couplings of various elements lay typically 10% from the measured ones, and within 25% four times in five, though small ones can be far off."}, "notes": ["The gradients are for atoms at rest. Vzz is the tensor's principal value of largest size. A coupling is the size of eQVzz/h, for the isotope's tabulated quadrupole moment Q (Stone, IAEA, INDC(NDS)-0833, 2021).", "Spin–orbit coupling is left out, which can move the gradients at and beside Sb and At. In our tests it moved some heavy elements' by next to nothing, and Bi's in Bi₂Se₃ by over half.", "We haven't compared a gradient at At with measurement, so the known error doesn't cover it.", "The remaining notes are on the crystal's structure and ground state.", "Nearly all the compounds of At from which the hull is built are copies of like elements' compounds, so a missing competing phase is likelier than usual.", "Spin–orbit coupling, left out unless a result names it, is strong in At. In our r²SCAN tests it raised four astatides' formation energies by 0.2 eV per At atom, lowered KAtF₄'s by as much, and narrowed the astatides' gaps by up to 0.9 eV.", "The ground state's two gaps alone don't show whether spin–orbit coupling has inverted the bands.", "Without spin–orbit coupling, a narrow gap in r²SCAN+rVV10 of a compound of Sb, Te, Hg or Tl can be too wide as well as too narrow.", "With spin–orbit coupling a gap in r²SCAN+rVV10 is usually too narrow, unless the bands are inverted, so it needn't be nearer the real one than the gap without."], "structure": {"cell": {"a": 6.679, "c": 13.741}, "sites": [["Cd", "8d", 0.1956, 0.25, 0.125], ["Sb", "4a", 0, 0, 0], ["At", "4b", 0, 0, 0.5]], "relaxed_in": "r²SCAN+rVV10", "starting_structure": "a guess, made by putting other elements into another crystal's structure, with its cell estimated from like compounds, by learned potentials and a fit to DFT's volumes"}, "values": {"sites": {"Cd": {"Vzz_1e21_V_per_m2": -20.3, "asymmetry": 0.33}, "Sb": {"Vzz_1e21_V_per_m2": 0.51, "asymmetry": 0.0, "Vzz_axis": "along c", "isotope": "121Sb", "quadrupole_coupling_size_MHz": 6.66, "highest_NQR_line_MHz": 2.0}, "At": {"Vzz_1e21_V_per_m2": -1.29, "asymmetry": 0.0}}}, "ground_state": {"method": "r²SCAN+rVV10", "program": "dft", "energy_above_hull_meV_per_atom": 40, "magnetic_order": "none"}, "notes_on_the_results": {"notes": ["By Löwdin's projections, Sb's p orbital along the axis of Vzz holds 1.50 electrons, and the two across it 1.50 each on average. These counts move charge from anions to cations, so they compare only between sites with like neighbours, and to about 0.03 electron. In our tests an imbalance of under 0.2 electron followed the gradient poorly."]}, "run_times": {"this_property": ["r²SCAN+rVV10 single point with electric field gradients (8 atoms, 147 k-points): 47 s on 4 vCPUs (Intel Xeon).", "r²SCAN+rVV10 single point (8 atoms, 147 k-points): 75 s on 4 vCPUs (Intel Xeon).", "Together these used 8.1 vCPU-minutes."]}}